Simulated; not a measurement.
{"formula": "TlAg2GaSe4", "space_group": "I-4", "property": "spin–orbit splittings at the band edges", "method": {"name": "r²SCAN with spin–orbit coupling", "program": "dft", "known_error": "In our tests on 11 semiconductors with no atom heavier than tellurium, r²SCAN's split-off energies were typically 5% under the measured ones (in Carrier and Wei, arXiv:cond-mat/0403409), while its gaps are usually too narrow, and its spin splittings have had only one test against measurement (Sakano et al., arXiv:1205.3005)."}, "notes": ["The bands, and so the gap, were made self-consistent with spin–orbit coupling, with no atom moved.", "The remaining notes are on the crystal's structure and ground state.", "The ground state's two gaps alone don't show whether spin–orbit coupling has inverted the bands.", "r²SCAN+rVV10 puts Cu's and Ag's filled d levels too high, so such a compound's gap is typically 0.6 to 1.1 eV too narrow, and can close."], "caution": "Some of these results are doubtful; see the notes after them.", "structure": {"cell": {"a": 6.055, "c": 11.589}, "sites": [["Tl", "2a", 0, 0, 0], ["Ag", "2b", 0, 0, 0.5], ["Ag", "2c", 0, 0.5, 0.25], ["Ga", "2d", 0, 0.5, 0.75], ["Se", "8g", 0.2299, 0.2615, 0.634]], "relaxed_in": "r²SCAN+rVV10", "starting_structure": "a calculated one, made by putting other elements into a structure from the Materials Project or the Crystallography Open Database and relaxing it with the learned potential PET-OMat"}, "values": {"r²SCAN_gap_without_the_coupling_eV": 0.13, "r²SCAN_gap_with_the_coupling_eV": 0.09, "valence_top_at": "Γ", "conduction_bottom_at": "Γ", "valence_spin_splitting_meV": 0, "valence_spin_splitting_coefficient_α_eV_Å": 0.26, "conduction_spin_splitting_meV": 0, "conduction_spin_splitting_coefficient_α_eV_Å": 0.36}, "ground_state": {"method": "r²SCAN+rVV10", "program": "dft", "energy_above_hull_meV_per_atom": 27, "magnetic_order": "none"}, "notes_on_the_results": {"notes": ["In so narrow a gap the coupling may have inverted the bands, which this calculation doesn't check.", "r²SCAN's gap with the coupling, 0.09 eV, is well under HSE06's with spin–orbit coupling, 0.58, which can make the spin splittings many times too large.", "Without the coupling, the valence edge at Γ has three levels within 110 meV. With it, the second pair of levels there lies 79 meV lower than the first, and the third 272 meV lower. The closest fit to one threefold level has a split-off energy of 217 meV. That doesn't count as a value, since the coupling may have carried them past the other edge.", "Without the coupling, the conduction edge isn't a threefold level that lies clear of the other bands, so it gets no split-off energy.", "Spins at the valence edge: the band's two branches lie within 1 meV of each other. Near Γ they part by 2αk, with a linear coefficient α of 0.26 eV Å across [0 0 1] and next to nothing along it. The spins turn the opposite way to k as k goes round the point, in Dresselhaus's pattern. Their component along any one axis makes up at most 50% of their squared length, with each direction of k weighted by its splitting squared. Rashba's pattern makes up 0% of the spins' squared length, with the same weights.", "Spins at the conduction edge: the band's two branches lie within 1 meV of each other. Near Γ they part by 2αk, with a linear coefficient α of 0.36 eV Å across [0 0 1] and next to nothing along it. The spins turn the opposite way to k as k goes round the point, in Dresselhaus's pattern. Their component along any one axis makes up at most 50% of their squared length, with each direction of k weighted by its splitting squared. Rashba's pattern makes up 0% of the spins' squared length, with the same weights."]}, "run_times": {"this_property": ["r²SCAN single point, 2 runs (8 atoms): 8 s (4×4×4 k-mesh) and 17 s (200 k-points) on 4 vCPUs.", "r²SCAN single point with band energies, 3 runs (8 atoms, 5×5×5 k-mesh): from 10 s (bands at 3 k-points) to 20 s (bands at 97 k-points) on 4 vCPUs (Intel Xeon), summing to 44 s.", "r²SCAN+SOC single point with band energies (8 atoms, 75 k-points, with a search for the band edges over many further k-points): 37 s on 16 vCPUs (Intel Xeon).", "Together these used 14 vCPU-minutes."]}}